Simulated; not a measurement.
{"formula": "Ni5CuGa4", "space_group": "P4/mmm", "property": "Bader charges", "method": {"name": "r²SCAN, with Bader's analysis of the density", "program": "our DFT code", "known_error": "In our tests on over 100 crystals, our DFT code's and VASP's mean charges of an element differed by 0.01 e in the median, and by about 0.3 e at most, in perchlorates, where our DFT code's match a calculation with all the electrons."}, "notes": ["Sites are numbered by element in the order of the structure's list, and are given only where an element's atoms differ by 0.05 e or more.", "A Bader charge is not an oxidation state: in a salt it's usually smaller, and in an alloy it also counts how the atoms share the space.", "Our own script averages the atoms' charges, and gives any maximum of the density on a bond between two like atoms of a non-metal or metalloid to those atoms.", "Electrons between the atoms, as in an electride, count as an atom's unless the density has a maximum there."], "structure": {"cell": {"a": 2.897, "c": 13.941}, "sites": [["Ni", "1a", 0, 0, 0], ["Ni", "2g", 0, 0, 0.2044], ["Ni", "2g", 0, 0, 0.4018], ["Cu", "1d", 0.5, 0.5, 0.5], ["Ga", "2h", 0.5, 0.5, 0.1021], ["Ga", "2h", 0.5, 0.5, 0.3075]], "relaxed_in": "r²SCAN", "starting_structure": "a calculated one from the Alexandria database"}, "values": {"mean_charges_e": {"Ni": -0.28, "Cu": 0.0, "Ga": 0.36}, "charges_of_unlike_sites_e": {"Ni1": -0.35, "Ni2": -0.34, "Ni3": -0.2}, "mean_basin_volumes_Å3": {"Ni": 11.8, "Cu": 11.1, "Ga": 11.7}}, "ground_state": {"method": "r²SCAN", "program": "our DFT code", "energy_above_hull_meV_per_atom": 49, "magnetic_order": "none"}, "run_times": {"this_property": ["Our DFT code, r²SCAN single point with Bader charges (10 atoms, 864 k-points): 72 s on 4 vCPUs (Intel Xeon)."]}}